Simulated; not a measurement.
{"formula": "Ru2TiAl", "space_group": "Fm-3m", "property": "plasma frequency and Fermi velocity", "method": {"name": "r²SCAN", "program": "The DFT code and BoltzTraP2 26.3.1", "known_error": "In our tests on 28 metals, its plasma frequencies missed the measured ones by 13% in the median and were mostly too high, most of all in the magnets Fe and FeSn, at 1.7 and 2.6 times the measured."}, "notes": ["BoltzTraP2 interpolated the bands from 120 irreducible k-points. The sums over the Fermi surface are at 300 K, without spin–orbit coupling. The plasma frequency is Drude's, unscreened. All electrons are taken to have one mean free path λ, which isn't calculated. Correlations that make electrons heavier are left out."], "values": {"plasma_frequency_eV": 4.86, "rms_fermi_velocity_1e5_m_per_s": 3.77, "resistivity_times_mean_free_path_1e-16_ohm_m2": 8.32}, "structure": {"cell": {"a": 6.053}, "sites": [["Ru", "8c", 0.25, 0.25, 0.25], ["Ti", "4a", 0, 0, 0], ["Al", "4b", 0.5, 0.5, 0.5]], "relaxed_in": "r²SCAN", "starting_structure": "a calculated one from the Open Quantum Materials Database"}, "ground_state": {"method": "r²SCAN", "program": "dft", "energy_above_hull_meV_per_atom": 0, "magnetic_order": "none"}, "notes_on_the_results": {"notes": ["On their own k-mesh, these sums have 0.88 states per eV and atom at the Fermi level."]}, "run_times": {"this_property": ["r²SCAN single point with band energies, 3 runs (4 atoms, 9×9×9 k-mesh): from 5 s (bands at 56 k-points) to 9 s (bands at 320 k-points) on 4 vCPUs (AMD EPYC), summing to 21 s.", "BoltzTraP2, band interpolation and Boltzmann transport, 2 runs (4 atoms, 3 bands): 7 s (56 irreducible k-points) and 7 s (120 irreducible k-points) on 4 vCPUs (AMD EPYC).", "Together these used 2.3 vCPU-minutes."]}}